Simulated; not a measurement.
{"formula": "SrMnHf2N4", "space_group": "Cmcm", "property": "orbital make-up of the electronic states", "method": {"name": "r²SCAN, with Löwdin's projections of the states", "program": "our DFT code", "known_error": "In our tests on 61 crystals, our DFT code and VASP agreed within 0.05 eV on a centre and 1 point on a share nine times in ten, but another choice of orbitals often changes a share by 10 to 60% of itself, and typically moves a centre by 0.1 eV, or by 0.3 for an early metal's d and 0.7 for a metal's p."}, "notes": ["Our DFT code projects the states on free atoms' orbitals, made orthogonal by Löwdin's method, and our own script averages over energy, so counts and shares are approximate.", "A shell's centre is the mean energy of the middle 80% of its filled states, over all its element's atoms, and its marks are the means around their 10% and 90% points. Its count includes its share of the bonds, so a formally empty shell has one too.", "What a shell has below the lowest energy that is counted, as in the 2s bands of N, O and F, is left out, so its count can be short.", "Energies are from the Fermi level, and states are counted down to −12 eV. A shell may have gaps between its marks, so its centre is a mean and needn't be a level. Weight in a distant band can pull a mark far out, and the centre too.", "Densities of states are of both spins, and are converged to about 5%, except beside narrow peaks and in dips. Those at the Fermi level are averaged over about 0.1 eV, so beside a steep edge they take in its tail.", "The rest of the states lies in shells that aren't named, such as most elements' outer s, or in no orbital, as between the atoms. Most metals' empty p shells aren't projected on, so their neighbours' counts and shares take in part of that weight.", "The empty d shell of Sr is projected on for the shares, and not for the counts.", "The d shell of Sr is wide enough to take in part of the neighbours' states, so its weight at the Fermi level can be too high.", "These states are calculated without spin–orbit coupling, which would split Hf 5d.", "The remaining notes are on the crystal's structure and ground state.", "r²SCAN can give a metal moments that are too large, or that the real one lacks, and can choose the wrong order."], "caution": "The crystal's structure or ground state is in some doubt; see the notes after the results.", "structure": {"cell": {"a": 3.28, "b": 11.161, "c": 11.417}, "sites": [["Sr", "4c", 0, 0.1007, 0.25], ["Mn", "4c", 0, 0.832, 0.25], ["Hf", "8f", 0, 0.3663, 0.0481], ["N", "4a", 0, 0, 0], ["N", "4c", 0, 0.4262, 0.25], ["N", "8f", 0, 0.259, 0.603]], "relaxed_in": "r²SCAN", "starting_structure": "a calculated one from the Alexandria database"}, "values": {"filled_shells": {"Mn 3d": {"electrons_per_atom": 5.4, "centre_eV": -2.97, "lower_mark_eV": -5.5, "upper_mark_eV": -0.6}, "Hf 5d": {"electrons_per_atom": 2.1, "centre_eV": -4.34, "lower_mark_eV": -6.0, "upper_mark_eV": -1.9}, "N 2p": {"electrons_per_atom": 4.3, "centre_eV": -4.08, "lower_mark_eV": -5.8, "upper_mark_eV": -1.8}}, "states_at_the_fermi_level_per_eV_per_atom": 0.086, "mean_states_per_eV_per_atom_in_ranges_from_the_fermi_level": {"−1.5 to 0 eV": 0.29, "−0.3 to 0 eV": 0.2, "0 to 0.3 eV": 0.05, "0 to 1.5 eV": 0.18}, "shares_at_the_fermi_level_percent": {"Mn 3d": 39, "N 2p": 32, "Hf 5d": 17, "Sr 4d": 6, "the rest": 6}, "states_at_the_fermi_level_per_eV_per_atom_of_its_element": {"Sr 4d": 0.042, "Mn 3d": 0.26, "Hf 5d": 0.06, "N 2p": 0.055}}, "ground_state": {"method": "r²SCAN", "program": "our DFT code", "energy_above_hull_meV_per_atom": 24, "magnetic_order": "antiferromagnetic"}, "notes_on_the_results": {"notes": ["Within 1.5 eV of the Fermi level the density of states, per eV and atom and averaged over about 0.1 eV, is highest (0.41) at the lower end of that range. Within 1.5 eV of the Fermi level it is lowest (0.045) at +0.15 eV.", "The remaining notes are on the crystal's structure and ground state.", "The ground state's bands, in r²SCAN, touch or overlap only slightly, and that functional can close a real gap."]}, "run_times": {"this_property": ["Our DFT code, r²SCAN single point with density of states, 2 runs (32 atoms, 126 k-points, 792-point k-mesh for the density of states, spin-polarised): 8.8 to 18 min each on 16 vCPUs.", "Of these, the runs added for the analysis of the shells (methods run: r²SCAN) used 2.3 vCPU-hours.", "Of these, the runs added for the analysis of the Fermi level (methods run: r²SCAN) used 4.8 vCPU-hours.", "A calculation may also rest on runs that weren't added for it."]}}